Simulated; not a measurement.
{"formula": "MoHC2O3Cl6", "space_group": "P-1", "property": "electric field gradients and quadrupole couplings", "method": {"name": "r²SCAN+U+rVV10 (U = 2.7 eV on Mo)", "program": "dft", "known_error": "In our tests on 74 crystals, none a known magnet or with a U, 83 quadrupole couplings lay typically 10% from the measured ones, but small ones can be far off, and in four salts with nearly degenerate d orbitals Fe's Mössbauer splittings were mostly 1.6 to 3 times too large."}, "notes": ["The gradients are for atoms at rest. Vzz is the tensor's principal value of largest size. A coupling is the size of eQVzz/h, for the isotope's tabulated quadrupole moment Q (Stone, IAEA, INDC(NDS)-0833, 2021). A site's number counts its element's sites in the structure's order.", "The gradients are those of the magnetic state, whose order, uneven filling of the orbitals or slight distortion can give a site a gradient or an asymmetry that the structure's symmetry forbids. Where it makes a site's atoms differ, the largest is given. An NQR line leaves out the hyperfine field of that order, which would split it.", "Our tests had no ²H. Where water or a CH₃, NH₃ or NH₄ group turns, a measured coupling is an average, and can be far smaller.", "The remaining notes are on the crystal's structure and ground state.", "r²SCAN+U+rVV10 can choose the wrong magnetic order, or give one to a crystal that really has none.", "A U can give moments to a compound with one d electron that really has none, as it does the metal SrVO₃, and VO₂, whose ions really pair."], "caution": "The crystal's structure or ground state is in some doubt; see the notes after the results.", "structure": {"cell": {"a": 5.87, "b": 7.497, "c": 12.053, "alpha": 81.36, "beta": 89.04, "gamma": 74.44}, "sites": [["Mo", "2i", 0.1671, 0.3151, 0.4212], ["H", "2i", 0.0407, 0.7153, 0.8122], ["C", "2i", 0.1655, 0.4614, 0.8029], ["C", "2i", 0.2903, 0.2683, 0.8693], ["O", "2i", 0.1109, 0.4726, 0.7043], ["O", "2i", 0.1183, 0.5976, 0.862], ["O", "2i", 0.3494, 0.1799, 0.521], ["Cl", "2i", 0.0332, 0.0914, 0.3425], ["Cl", "2i", 0.0524, 0.1621, 0.8997], ["Cl", "2i", 0.1948, 0.6203, 0.4662], ["Cl", "2i", 0.4145, 0.3481, 0.2718], ["Cl", "2i", 0.4262, 0.284, 0.9951], ["Cl", "2i", 0.4978, 0.1411, 0.7836]], "relaxed_in": "r²SCAN+U+rVV10 (U = 2.7 eV on Mo)", "starting_structure": "a measured one from the Crystallography Open Database"}, "values": {"sites": {"Mo": {"Vzz_1e21_V_per_m2": 3.65, "asymmetry": 0.63, "isotope": "95Mo", "quadrupole_coupling_size_MHz": 1.94, "highest_NQR_line_MHz": 0.546}, "H": {"Vzz_1e21_V_per_m2": 3.22, "asymmetry": 0.12, "isotope": "2H", "quadrupole_coupling_size_MHz": 0.222, "highest_NQR_line_MHz": 0.173}, "C1": {"Vzz_1e21_V_per_m2": 3.51, "asymmetry": 0.61}, "C2": {"Vzz_1e21_V_per_m2": -2.29, "asymmetry": 0.22}, "O1": {"Vzz_1e21_V_per_m2": -13.1, "asymmetry": 0.48, "isotope": "17O", "quadrupole_coupling_size_MHz": 8.1, "highest_NQR_line_MHz": 2.33}, "O2": {"Vzz_1e21_V_per_m2": 13.2, "asymmetry": 0.23, "isotope": "17O", "quadrupole_coupling_size_MHz": 8.15, "highest_NQR_line_MHz": 2.42}, "O3": {"Vzz_1e21_V_per_m2": -4.95, "asymmetry": 0.13, "isotope": "17O", "quadrupole_coupling_size_MHz": 3.06, "highest_NQR_line_MHz": 0.916}, "Cl1": {"Vzz_1e21_V_per_m2": 13.7, "asymmetry": 0.38, "Vzz_axis": "towards a neighbouring Mo", "isotope": "35Cl", "quadrupole_coupling_size_MHz": 27.0, "highest_NQR_line_MHz": 13.8}, "Cl2": {"Vzz_1e21_V_per_m2": 39.8, "asymmetry": 0.04, "Vzz_axis": "towards a neighbouring C", "isotope": "35Cl", "quadrupole_coupling_size_MHz": 78.6, "highest_NQR_line_MHz": 39.3}, "Cl3": {"Vzz_1e21_V_per_m2": -13.1, "asymmetry": 0.42, "Vzz_axis": "at 89° to its shortest bond (to Mo)", "isotope": "35Cl", "quadrupole_coupling_size_MHz": 25.9, "highest_NQR_line_MHz": 13.4}, "Cl4": {"Vzz_1e21_V_per_m2": 15.0, "asymmetry": 0.17, "Vzz_axis": "towards a neighbouring Mo", "isotope": "35Cl", "quadrupole_coupling_size_MHz": 29.7, "highest_NQR_line_MHz": 14.9}, "Cl5": {"Vzz_1e21_V_per_m2": 40.8, "asymmetry": 0.03, "Vzz_axis": "towards a neighbouring C", "isotope": "35Cl", "quadrupole_coupling_size_MHz": 80.5, "highest_NQR_line_MHz": 40.3}, "Cl6": {"Vzz_1e21_V_per_m2": 41.3, "asymmetry": 0.04, "Vzz_axis": "towards a neighbouring C", "isotope": "35Cl", "quadrupole_coupling_size_MHz": 81.5, "highest_NQR_line_MHz": 40.8}}}, "ground_state": {"method": "r²SCAN+U+rVV10", "program": "dft", "energy_above_hull_meV_per_atom": 143, "magnetic_order": "ferromagnetic", "kind_of_order_is_decided_in_this_method": false}, "notes_on_the_results": {"notes": ["By Löwdin's projections, Cl2's p orbital along the axis of Vzz holds 1.22 electrons, and the two across it 1.94 each on average; Cl5's p orbital along the axis of Vzz holds 1.21 electrons, and the two across it 1.94 each on average; Cl6's p orbital along the axis of Vzz holds 1.20 electrons, and the two across it 1.93 each on average. These counts move charge from anions to cations, so they compare only between sites with like neighbours, and to about 0.03 electron. In our tests such counts followed large changes of a gradient, but not always those of about 10%.", "The remaining notes are on the crystal's structure and ground state.", "The magnetic order is undecided, since the lowest states are too close to rank with confidence.", "The gap depends on the order: in r²SCAN+U+rVV10 and on the same k-points, another state, with opposed spins and no net moment, has a gap that is 0.08 eV wider.", "The electrons with a U may settle in several states, and this is the lowest that a search found in this cell.", "A U works against bonds between atoms of Mo or W, and favours moments in their place. In this crystal, atoms of Mo or W have moments, and their polyhedra share edges or faces. Not all such neighbours really bond. But if these do, their moments, their couplings and the gap may be false, and a form with shorter bonds may be more stable. An oxide may also seem much more stable than it is: of 36 with such moments, the U lowered the energy above the hull in 28, and by over 100 meV per atom in 11.", "The gap in r²SCAN+U+rVV10 may be too narrow, but a U on Mo or W can also open a gap in a crystal that is really a metal."]}, "run_times": {"this_property": ["r²SCAN+U+rVV10 single point with electric field gradients (26 atoms, 112 k-points, spin-polarised): 2.4 min on 16 vCPUs (Intel Xeon).", "r²SCAN+U+rVV10 single point (26 atoms, 112 k-points, spin-polarised): 2.4 min on 16 vCPUs (Intel Xeon).", "Together these used 78 vCPU-minutes."]}}